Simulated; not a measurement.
{"formula": "NaTlNiCl6", "space_group": "P-31c", "property": "electric field gradients and quadrupole couplings", "method": {"name": "r²SCAN+U+rVV10 (U = 2.4 eV on Ni)", "program": "our DFT code", "known_error": "In our tests on 74 crystals, none a known magnet or with a U, 83 quadrupole couplings lay typically 10% from the measured ones, but small ones can be far off, and in four salts with nearly degenerate d orbitals Fe's Mössbauer splittings were mostly 1.6 to 3 times too large."}, "notes": ["The gradients are for atoms at rest. Vzz is the tensor's principal value of largest size. A coupling is the size of eQVzz/h, for the isotope's tabulated quadrupole moment Q (Stone, IAEA, INDC(NDS)-0833, 2021).", "Spin–orbit coupling is left out, which can move the gradients at and beside Tl. In our tests it moved some heavy elements' by next to nothing, and Bi's in Bi₂Se₃ by over half.", "The gradient at Ni is less sure than the known error says. In our repeats of gradients over 0.3 × 10²¹ V/m² that passed our other checks, our DFT code's and VASP's sizes differed by over a quarter at 17 of 48 sites of Ni and 12 of 44 of Ir, against 4% of all others.", "We haven't compared a gradient at Tl with measurement, so the known error doesn't cover it.", "The gradients are those of the magnetic state, whose order, uneven filling of the orbitals or slight distortion can give a site a gradient or an asymmetry that the structure's symmetry forbids. Where it makes a site's atoms differ, the largest is given. An NQR line leaves out the hyperfine field of that order, which would split it.", "The remaining notes are on the crystal's structure and ground state.", "In our tests on five chlorides and bromides, the gap in r²SCAN with a U was up to 1.5 eV too narrow.", "r²SCAN+U+rVV10 can choose the wrong magnetic order, or give one to a crystal that really has none."], "caution": "The crystal's structure or ground state is in some doubt; see the notes after the results.", "structure": {"cell": {"a": 6.414, "c": 12.013}, "sites": [["Na", "2b", 0, 0, 0], ["Tl", "2c", "1/3", "2/3", 0.25], ["Ni", "2d", "2/3", "1/3", 0.25], ["Cl", "12i", 0.0226, 0.3677, 0.6324]], "relaxed_in": "r²SCAN+U+rVV10 (U = 2.4 eV on Ni)", "starting_structure": "a calculated one from the Alexandria database"}, "values": {"sites": {"Na": {"Vzz_1e21_V_per_m2": -0.133, "asymmetry": 0.0, "isotope": "23Na", "quadrupole_coupling_size_MHz": 0.334, "highest_NQR_line_MHz": 0.167}, "Tl": {"Vzz_1e21_V_per_m2": 4.4, "asymmetry": 0.0}, "Ni": {"Vzz_1e21_V_per_m2": 0.108, "asymmetry": 0.0, "isotope": "61Ni", "quadrupole_coupling_size_MHz": 0.424, "highest_NQR_line_MHz": 0.212}, "Cl": {"Vzz_1e21_V_per_m2": -12.6, "asymmetry": 0.65, "Vzz_axis": "at 87° to its shortest bond (to Ni)", "isotope": "35Cl", "quadrupole_coupling_size_MHz": 24.9, "highest_NQR_line_MHz": 13.3}}}, "ground_state": {"method": "r²SCAN+U+rVV10", "program": "our DFT code", "energy_above_hull_meV_per_atom": 2, "magnetic_order": "ferromagnetic", "kind_of_order_is_decided_in_this_method": false}, "notes_on_the_results": {"notes": ["By Löwdin's projections, Cl's p orbital along the axis of Vzz holds 1.96 electrons, and the two across it 1.77 each on average. These counts move charge from anions to cations, so they compare only between sites with like neighbours, and to about 0.03 electron. In our tests an imbalance of under 0.2 electron followed the gradient poorly.", "The remaining notes are on the crystal's structure and ground state.", "The magnetic order is undecided, since the lowest states are too close to rank with confidence."]}, "run_times": {"this_property": ["Our DFT code, r²SCAN+U+rVV10 single point with electric field gradients (18 atoms, 108 k-points, spin-polarised): 20 s on 16 vCPUs (AMD EPYC).", "Our DFT code, r²SCAN+U+rVV10 single point (18 atoms, 108 k-points, spin-polarised): 43 s on 16 vCPUs (Intel Xeon).", "Together these used 17 vCPU-minutes."]}}